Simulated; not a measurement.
{"formula": "MgIn2O4", "space_group": "Imma", "property": "large polarons", "method": {"name": "r²SCAN, by Fröhlich's model and Feynman's solution of it, from the band masses, the Born charges and the vibrations at Γ", "program": "dft", "known_error": "In our tests on six simple semiconductors and halides, the electrons' coupling lay within 20% of the value that follows from measurements in five (listed by Devreese, arXiv:cond-mat/0004497) and was half of it in CuCl (whose measured phonon we took from memory), and holes, edges of d or f bands and compounds of Pb, Bi or Po weren't tested."}, "notes": ["Spin–orbit coupling is left out. Where an edge is made of the levels of In, other than s levels, it can change that carrier's mass severalfold, and the other values change with the mass.", "Masses are in electron masses, at the polar phonons' energy from each band edge, and α is the Fröhlich coupling. The model leaves out short-range forces, which can trap a carrier whatever its α.", "Here k is in the reciprocal vectors of the cell that is given.", "The remaining notes are on the crystal's structure and ground state.", "The gap of an oxide of Zn, Cd, In or tetravalent Sn in r²SCAN is often half the real one."], "structure": {"cell": {"a": 6.241, "b": 6.357, "c": 8.847}, "sites": [["Mg", "4c", 0.25, 0.25, 0.25], ["In", "4a", 0, 0, 0], ["In", "4e", 0, 0.25, 0.6308], ["O", "8h", 0, 0.0241, 0.2428], ["O", "8i", 0.2358, 0.25, 0.0119]], "relaxed_in": "r²SCAN", "starting_structure": "a calculated one from the Materials Project"}, "values": {"electron_frohlich_coupling": 1.09, "electron_polaron_binding_meV": 75, "electron_polaron_mass_m_e": 0.31, "hole_frohlich_coupling": 3.5, "hole_polaron_binding_meV": 249, "hole_polaron_mass_m_e": 7.5, "mean_longitudinal_polar_phonon_meV": 68}, "ground_state": {"method": "r²SCAN", "program": "dft", "energy_above_hull_meV_per_atom": 33, "magnetic_order": "none"}, "notes_on_the_results": {"notes": ["ε∞ is 3.99 and ε₀ is 10.2, and 1/ε∞ − 1/ε₀, as a mean over directions, is 0.152. The longitudinal polar modes that screen most lie between 55 and 81 meV.", "Electrons, at Γ: the conductivity mass is 0.25, and α uses ⟨√m⟩² = 0.25. Summed over the polar modes, α is 1.09, and with a mean phonon of 68 meV the length √(ħ/2mω) is 15.1 Å. The polaron is bound by 74.8 meV, and its mass is 0.31.", "Holes, at Γ: the conductivity mass is 3.1, and α uses ⟨√m⟩² = 2.5. Summed over the polar modes, α is 3.50, and with a mean phonon of 68 meV the length √(ħ/2mω) is 4.7 Å. The polaron is bound by 249 meV, and its mass is 7.5. With the band's anisotropy, the coupling adds to the polaron's mass, to first order, as α = 4.03 would in a round band. So heavy a carrier, with so short a length, may really be a small polaron, which this model doesn't describe. Another valley at the zone-boundary point k = (0.5, 0, 0.5), 0.10 eV further from the gap, is left out.", "Each band within 0.12 eV of an edge is calculated out to 0.4 Å⁻¹ from it, and interpolated smoothly between the calculated directions. The conductivity mass is from the carriers' mean squared speed in those bands, by Boltzmann's weights. Their kT is set to two fifths of the phonons' energy, so that a parabolic band's current would be carried at that energy.", "For the coupling and the range of masses, a band is taken as a parabola in each direction, which understates α and the polaron's mass where it flattens further out. Where it doesn't reach the phonons' energy, the parabola is fitted where it comes nearest to that, and is rough. In the coupling, a split-off band counts by its Boltzmann factor at 300 K, or is left out if it's over 0.04 eV away and flat in some direction. A polaron's mass is the conductivity mass times the factor that Feynman's whole solution gives for the ellipsoid that best fits its band."]}, "run_times": {"this_property": ["r²SCAN DFPT Γ-point phonons, permittivity and Born charges with their ground state (14 atoms, 108 k-points, further k-points of its own for the field's response): 5 s on one H100 GPU.", "r²SCAN single point with band energies, 4 runs (14 atoms, 4×4×4 k-mesh): from 20 s (bands at 45 k-points) to 25 s (bands at 56 k-points) on 4 vCPUs (Intel Xeon), summing to 87 s.", "r²SCAN single point with band energies, 11 runs (14 atoms, 4×4×4 k-mesh): from 7 s (bands at 15 k-points) to 27 s (bands at 30 k-points) on 4 vCPUs (Intel Xeon), summing to 2.9 min.", "Together these used 17 vCPU-minutes and 5 s of an H100."]}}